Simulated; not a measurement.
{"formula": "Ag5CuF8", "space_group": "Cm", "property": "altermagnetism and spin splitting", "method": {"name": "r²SCAN+U (U = 3 eV on Cu)", "program": "dft", "known_error": "Its classing of a given order agreed with a second analysis for all 137 antiferromagnets in our tests, so it is as sure as the calculated order and structure."}, "notes": ["The remaining notes are on the crystal's structure and ground state.", "r²SCAN+U can choose the wrong magnetic order, or give one to a crystal that really has none.", "Where Cu is beyond divalent, the gap and the moments can be false: r²SCAN with a U gave both to LaCuO₃, whose films are paramagnetic metals (Wang et al., arXiv:2504.07369, 2025).", "With a U, an order of the d orbitals can distort a crystal far more than it really does."], "caution": "The crystal's structure or ground state is in some doubt; see the notes after the results.", "values": {"is_altermagnet": false, "largest_spin_moment_within_a_sphere_μB": 0.77}, "structure": {"cell": {"a": 10.453, "b": 6.944, "c": 6.854, "beta": 129.51}, "sites": [["Ag", "2a", 0, 0, 0], ["Ag", "2a", 0.0139, 0, 0.5425], ["Ag", "2a", 0.3884, 0, 0.1572], ["Ag", "4b", 0.2614, 0.2569, 0.5432], ["Cu", "2a", 0.6335, 0, 0.9097], ["F", "2a", 0.3142, 0, 0.3817], ["F", "2a", 0.3694, 0, 0.8288], ["F", "2a", 0.6634, 0, 0.6604], ["F", "2a", 0.6954, 0, 0.2421], ["F", "4b", 0.1021, 0.2269, 0.8687], ["F", "4b", 0.4426, 0.3, 0.2093]], "relaxed_in": "r²SCAN+U (U = 3 eV on Cu)", "starting_structure": "a calculated one from the Alexandria database"}, "ground_state": {"method": "r²SCAN+U", "program": "dft", "energy_above_hull_meV_per_atom": 36, "magnetic_order": "antiferromagnetic"}, "notes_on_the_results": {"notes": ["In the calculated order, spins are parallel out to 3.87 Å, and opposed in 2/3 of the Ag3–Cu pairs at 4.04 Å. An element's sites are numbered as they come in the structure. The real crystal's pattern can be another.", "It isn't an altermagnet, since a translation takes one spin's atoms to the other's, which makes the two spins' bands the same at every k-point. None of the orders that were searched is one.", "The remaining notes are on the crystal's structure and ground state.", "The crystal's relaxation began in space group F-43m with 14 atoms in the primitive cell, and didn't keep that symmetry.", "Another structure of this formula, one from Alexandria in space group I-4, lies 21 meV per atom below the crystal.", "The crystal has moments on Ag, which has no U, and in our tests on such compounds the gap in r²SCAN+U was typically a third of HSE06's."]}}